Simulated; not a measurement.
{"formula": "WMo2", "space_group": "P-3m1", "property": "optical response and colour of a metal", "method": {"name": "r²SCAN", "program": "dft", "known_error": "In our tests on 21 metals, its reflectance near 633 nm missed the measured one by 4 percentage points in the median, but by 19 to 28 in copper, TiN and AuAl₂, and in an earlier test by 38 in VN."}, "notes": ["The spectrum is that of independent particles, without local fields or spin–orbit coupling. The free electrons' damping isn't calculated, but taken as 0.1 eV. The transitions between bands are smeared by 0.1 eV, and their lifetimes, which would smooth peaks and dips, are left out.", "A reflectance is a flat surface's at normal incidence, and the colour is that of its mirror reflection in daylight. They and ε are means over polarisations. The film is free-standing and has that mean ε, and the sunlight is AM1.5G. The sphere is far smaller than the wavelength, and a value for a range is a mean over photon energy.", "The lowest plasmon is taken as the first energy at which ε₁ rises through zero with an ε₂ under 2, or under 5 if that zero is sharp. The strongest peak of energy loss can lie far higher. Over 8 eV ε₁ often grazes zero, so the plasmon can be many eV wide, and another zero could have counted. Its energy hasn't been tested against measurement."], "values": {"unscreened_plasma_energy_of_free_electrons_eV": 8.04, "least_unscreened_plasma_energy_over_polarisations_eV": 7.98, "polarisation_of_plasmon_and_onset": "none, as they are those of the mean ε", "lowest_plasmon_eV": 10.97, "interband_onset_eV": null, "reflectance_percent": {"450 nm": 59, "550 nm": 58, "633 nm": 58, "650 nm": 58}, "permittivity_at_633_nm": {"ε1": 3.5, "ε2": 29}, "interband_ε2": {"0.5 eV": 18, "0.75 eV": 23, "1 eV": 21, "1.25 eV": 18, "1.5 eV": 21, "2 eV": 28, "3 eV": 24, "5 eV": 29}, "colour_CIELAB": {"L*": 81, "a*": 1, "b*": 0, "C*": 1}, "sunlight_absorbed_by_an_opaque_piece_percent": 35, "daylight_through_a_10_nm_film_percent": 15, "width_of_hyperbolic_range_eV": 0.0, "absorption_of_a_small_sphere_in_water_um2_per_um3": {"400 to 700 nm": 9.3, "700 to 1350 nm": 4.8}, "mean_interband_ε2_from_800_to_2500_nm": 20}, "structure": {"cell": {"a": 4.464, "c": 2.734}, "sites": [["W", "1a", 0, 0, 0], ["Mo", "2d", "1/3", "2/3", 0.3354]], "relaxed_in": "r²SCAN", "starting_structure": "a calculated one from the Alexandria database"}, "ground_state": {"method": "r²SCAN", "program": "dft", "energy_above_hull_meV_per_atom": 5, "magnetic_order": "none"}, "notes_on_the_results": {"notes": ["The free electrons' plasma energy is 8.04 eV (8.0 across c and 8.2 along c). The mean ε₁ first rises through zero at 1.48 eV, but with an ε₂ of 22 that is too damped to count as a plasmon. The lowest zero that is sharp, or has little loss, is the plasmon at 10.97 eV.", "Up to 8 eV, the mean ε₂ of the transitions between bands has local peaks of 29 at 1.9 eV and 29 at 4.9 eV. It is already over 1 at 0.3 eV, the lowest energy that is looked at, so no onset is given. A clear window, in which it stays under 1 just above the plasmon, is looked for only where the plasmon lies under 5 eV.", "Between 0.5 and 5 eV, a small sphere of it in water absorbs with its most prominent peak at 1.44 eV, where its cross-section for each volume is 7.1 μm² per μm³ and ε is −1.8 + 21i for the polarisation that absorbs most. By 5 eV that cross-section has risen further, to 18. The sphere's plasmon needs ε₁ near −3.5 and a small ε₂.", "From 2.87 eV to 3.00 eV, ε₁ is negative for one polarisation and positive for another, and that is the widest of several such stretches. But to count as hyperbolic it has to be larger in size than ε₂ in both, and no such range is 0.05 eV wide. Within that stretch it comes nearest at 2.92 eV, where ε is 0.22 + 25i across c and −0.61 + 24i along c."]}, "run_times": {"this_property": ["r²SCAN single point with independent-particle optics (3 atoms, 1,600 k-points, 54 bands, k·p interpolation between the k-points): 45 s on 4 vCPUs (AMD EPYC)."]}}